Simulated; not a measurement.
{"formula": "Sr2RhTiO6", "space_group": "Fm-3m", "property": "relaxed structure and formation energy", "method": {"name": "r²SCAN", "program": "dft", "known_error": "On oxides and halides in our tests, it missed measured formation enthalpies by 0.07 eV per atom and volumes by 1% on average. Its competing phases and elements may have used any of our builds. Put on one zero, their energies agreed within 0.13 meV per atom in nine of ten, but about one magnetic run in fifty ended in another state."}, "notes": ["A learned potential took the relaxation's first steps, and DFT finished it. No distortion of lower symmetry was looked for, except any that an order of spins or orbitals brings, so the crystal may be unstable against one.", "The hull is built from a list of measured and predicted phases of these elements, in the same method. Most of those were relaxed by a learned potential and then loosely by DFT, which in a few left the potential's cell as it was.", "In our tests the cohesive energies of 22 transition metals missed by 0.4 eV per atom on average, and a compound carries its elements' errors in proportion.", "The states at the Fermi level are averaged over about 0.1 eV.", "The formation energy is relative to fcc Sr (ferromagnetic in r²SCAN, unlike the real metal; the moments lower that metal by about 8 meV per Sr atom), fcc Rh, ω-Ti (lower in r²SCAN than its usual form) and O₂ molecules.", "Our list of phases has no other structure of this formula, so none was compared.", "Without a U, r²SCAN can turn an insulating oxide or halide with moments into a metal.", "The calculation leaves out spin–orbit coupling, which is strong on Rh, and can change or remove the moments, and with them the order and any gap.", "r²SCAN can give a metal moments that are too large, or that the real one lacks, and can choose the wrong order."], "caution": "Some of these results are doubtful; see the notes after them.", "structure": {"cell": {"a": 7.82}, "sites": [["Sr", "8c", 0.25, 0.25, 0.25], ["Rh", "4a", 0, 0, 0], ["Ti", "4b", 0.5, 0.5, 0.5], ["O", "24e", 0.2521, 0, 0]], "relaxed_in": "r²SCAN", "before_relaxation": {"source": "a calculated one from the Alexandria database", "space_group": "Fm-3m", "cell": {"a": 7.909}, "sites": [["Sr", "8c", 0.25, 0.25, 0.25], ["Rh", "4a", 0, 0, 0], ["Ti", "4b", 0.5, 0.5, 0.5], ["O", "24e", 0.2528, 0, 0]]}}, "values": {"formation_energy_eV_per_atom": -2.663, "energy_above_hull_meV_per_atom": 0, "cohesive_energy_eV_per_atom": 5.74, "band_gap_eV": 0.0, "states_at_fermi_level_per_eV_per_atom": 0.28, "unenhanced_sommerfeld_coefficient_mJ_per_K2_per_mol_of_atoms": 0.66, "density_g_per_cm3": 5.86, "volume_Å3_per_atom": 11.95, "magnetic_order": "ferromagnetic", "kind_of_order_is_decided_in_this_method": true, "net_moment_μB_per_formula_unit": 1.0, "dimensions_of_bonding": 3, "is_polar": false, "nearest_neighbours_Å": {"Ti–O": 1.94, "Rh–O": 1.97, "Sr–O": 2.76}, "neighbours": {"Sr": "12 O at 2.76 Å [SrO₁₂ cuboctahedron]", "Rh": "6 O at 1.97 Å [RhO₆ octahedron]", "Ti": "6 O at 1.94 Å [TiO₆ octahedron]", "O": "1 Ti at 1.94 Å, 1 Rh at 1.97 Å (Ti–O–Rh 180°) and 4 Sr at 2.76 Å"}, "shortest_distances_of_other_pairs_Å": {"Sr–Rh": 3.39, "Sr–Ti": 3.39, "Sr–Sr": 3.91, "Rh–Ti": 3.91}, "lowest_mixture_of_other_formulas": [{"formula": "Sr3RhTi2O9", "space_group": "P-3m1", "share_of_atoms": 0.75, "formation_energy_eV_per_atom": -2.927, "structure_is_from": "Alexandria"}, {"formula": "SrRhO3", "space_group": "Cmcm", "share_of_atoms": 0.25, "formation_energy_eV_per_atom": -1.853, "structure_is_by_analogy": true}], "energy_above_that_mixture_meV_per_atom": -5}, "notes_on_the_results": {"notes": ["Through its 12 O, Sr shares faces with 6 Sr, 4 Rh and 4 Ti, and corners with 12 Sr. Through its 6 O, Rh shares faces with 8 Sr, and corners with 6 Ti. Through its 6 O, Ti shares faces with 8 Sr, and corners with 6 Rh.", "The relaxed crystal is itself among the listed phases, one from Alexandria.", "The Rh ions lie on a symmetry axis and, by a rough count from the net moment, may have their d level partly filled. Uniform strains that split it led to no clearly lower state, but no run started from a Jahn–Teller distortion that alternates from ion to ion. So r²SCAN could have missed a gap that needs such a distortion, or an order of the orbitals or charges.", "Its electrons could fill whole bands, but these overlap the next by at least 1.40 eV."]}, "run_times": {"relaxation_and_ground_state": ["The learned potential PET-MAD, first guess at the structure, which DFT may not use (10 atoms): 13 s on 4 vCPUs (AMD EPYC).", "r²SCAN single point, 18 runs: from 6 s (10 atoms, 6×6×6 k-mesh, light settings) to 17 s (10 atoms, 1,024 k-points, spin-polarised) on 4 vCPUs (AMD EPYC), summing to 3.4 min.", "r²SCAN single point, 3 runs (spin-polarised): from 19 s (20 atoms, 512 k-points) to 55 s (40 atoms, 256 k-points) on 16 vCPUs (AMD EPYC), summing to 97 s.", "r²SCAN relaxation (10 atoms, 7×7×7 k-mesh, spin-polarised, 4 steps): 6 s on 16 vCPUs (AMD EPYC).", "r²SCAN single point with band energies (10 atoms, 1,024 k-points, bands at 72 k-points, spin-polarised): 9 s on 16 vCPUs (AMD EPYC).", "r²SCAN single point with band energies (10 atoms, 1,024 k-points, bands at 5 k-points, spin-polarised): 16 s on 4 vCPUs (AMD EPYC).", "Together these used 45 vCPU-minutes."]}}